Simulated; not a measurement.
{"step": "H2* + I* → HI* + H*", "face": "ZrSi₂(021)", "about": "Part of a network of reactions for the thermal atomic layer deposition of ZrSi2 on itself. The slab was cut from the crystal at rev-vdW-DF2's lattice (a = 3.698, b = 14.789, c = 3.674 Å), and is 8.9 Å thick, with its lowest 56% of atoms held and Si outermost. In rev-vdW-DF2 it had the lowest surface energy, by only 2.8%, of 36 endings of 9 low-index faces that aren't polar, each in its smallest cell, at chemical potentials midway between those of the film's equilibria with its two neighbouring solids. In rev-vdW-DF2's tests of this slab with Cl, CO and an adatom, a finer k-mesh than the energies' moved an energy of adsorption by up to 0.02 eV (1.3%), a wider cell (where the site was the same) by 0.03 eV (2.3%), and more held layers by 0.10 eV (7.1%), where the percentages are of those energies' mean size. By rev-vdW-DF2's static energies this ending would take up more Si even at the film's Si-poor limit, so a lone fragment here binds to a face that would probably be partly covered.", "method": "Plane-wave PAW DFT in our DFT code. rev-vdW-DF2 made the structures and vibrations, from starts that learned potentials proposed, and r²SCAN+rVV10, optB88-vdW and RPBE are single points on those structures. optB88-vdW is close kin to rev-vdW-DF2, so their agreement shows little, and RPBE has no dispersion, so it binds large fragments too weakly. A star marks what is adsorbed. Each fragment is alone in its cell on a clean face, where a film that grows is crowded and rough. Energies are electronic, with no zero-point energy unless they say so. The slab is Zr18Si36, with its lowest 30 atoms held, in a cell of 0.92 nm² by 27.5 Å, with a dipole correction. Its k-mesh is 2×2 shifted for structures and 3×3 for energies, which are extrapolated from a Gaussian smearing of 0.2 eV. Each energy had a search for lower electronic states. rev-vdW-DF2's also tested for a magnet, and the other methods have spin only where it found one. Wavenumbers are with the slab held still, so by the reduced mass the stretch of a bond to one of its atoms is too low, by up to about half where that atom is much the lighter. Reactants and products are each at their lowest found, and apart, from runs that aren't among those timed here. For a metal complex that any cycle doses, a whole silane, H2, O2, O3 and N2O, that is only among the forms in which it lands from the gas. Atoms count as bonded within 1.22 times the sum of their covalent radii plus 0.1 Å, and hollows of different stacking aren't told apart.", "search": "The learned potential PET-MAD began 18 scans and 40 guesses with the bonds half made, and refined the lowest, which it also tried at 24 other places. Another learned potential climbed from 32 copies of the lowest tops. DFT tried 2 of the lowest paths, and a lower one may exist. Moves between sites and conformers are taken to be faster than the step. One calculator jumped between all these structures, which is the likely cause of any warning on its trajectory's energy.", "known_errors": ["Against 15 barriers of small molecules on Ru, Rh, Ir and NiAl, derived from measurements (three are those of functionals that match molecular beams, one of them RPBE), the mean absolute error was 0.41 eV (46% of the mean size) in rev-vdW-DF2, 0.50 (55%) in r²SCAN+rVV10, 0.35 (39%) in optB88-vdW and 0.16 (18%) in RPBE. On average rev-vdW-DF2 put the 7 from the gas 0.56 eV (77%) too low, the 5 splittings on the surface 0.29 eV (31%) too low and the 3 recombinations 0.28 eV (22%) too high. In rev-vdW-DF2, 29 differences between them of over 0.2 eV (0.87 on average) were 58% off, and 86% had the right sign. So rev-vdW-DF2 missed our pass mark (0.2 eV and 25%, with differences under 50% off and 85% right in sign). RPBE met it. Trends between faces are barely tested. No measured case had a halogen, a precursor or a large ligand, or was on Mo or a silicide.", "A random 162 steps were searched again on PET-MAD alone, about three times as hard and from another seed. In rev-vdW-DF2 its top was over 0.1 eV lower (about 14% of a typical barrier) in 24, and that much higher in 11. Only 10 of the lower ones were converged saddles that lead to the products, and those were at most 0.5 eV lower.", "As a test of the program alone, VASP made r²SCAN+rVV10 single points on the same structures for 1099 steps of smaller fragments without spin. Its barriers differed from our DFT code's by a mean 0.004 eV (0.6% of their mean size), and by at most 0.03."], "outcome": "The top is a saddle that was converged on DFT's forces, with a negative curvature along its mode. DFT relaxations from its two sides gave the structures before and after it. Those could stop at 0.05 eV/Å, so either may be a shelf and no true minimum.", "top_above_the_reactants_eV": {"rev-vdW-DF2": 1.41, "r²SCAN+rVV10": 1.47, "optB88-vdW": 1.42, "RPBE": 1.37, "range": "0.10 eV, 7% of their mean size (0.06 eV without RPBE)"}, "reaction_energy_eV": {"rev-vdW-DF2": 0.99, "r²SCAN+rVV10": 1.05, "optB88-vdW": 0.97, "RPBE": 0.91, "range": "0.14 eV, 14% of their mean size (0.08 eV without RPBE)", "signs": "agree"}, "rates": {"about": "By transition-state theory, at kT/h over the highest in free energy of the top and the two sides, with no tunnelling, diffusion or count of equivalent paths. Where two fragments meet, a constant is per site, and is to be multiplied by both coverages. The adsorbate's atoms vibrate harmonically on a rigid slab, with imaginary modes and those under 50 cm⁻¹ raised to that, which understates the entropy of what is loosely bound.", "°C": [200, 300, 400], "forward": {"rev-vdW-DF2_zero_point_change_to_the_top_eV": -0.11, "rev-vdW-DF2_prefactor_over_the_top_at_300_°C_per_s": "2.9e+12", "log10_rate_constant_per_s": {"rev-vdW-DF2": [-1.4, 1.0, 2.7], "r²SCAN+rVV10": [-2.1, 0.5, 2.3], "optB88-vdW": [-1.5, 0.9, 2.6], "RPBE": [-0.9, 1.4, 3.1], "range": [1.2, 0.9, 0.8], "range_without_RPBE": [0.7, 0.5, 0.4]}}, "backward": {"rev-vdW-DF2_zero_point_change_to_the_top_eV": -0.05, "rev-vdW-DF2_prefactor_over_the_top_at_300_°C_per_s": "1.8e+12", "log10_rate_constant_per_s": {"rev-vdW-DF2": [8.3, 9.0, 9.5], "r²SCAN+rVV10": [8.2, 9.0, 9.5], "optB88-vdW": [8.0, 8.7, 9.3], "RPBE": [7.9, 8.7, 9.2], "range": [0.4, 0.3, 0.3], "range_without_RPBE": [0.3, 0.3, 0.2]}}}, "in_rev-vdW-DF2": {"apart": {"H2*": "H to 1 Zr (×2)", "I*": "I to 1 Si and 1 Zr", "H*": "H to 1 Si and 1 Zr", "HI*": "I to 1 Zr"}, "along_the_path": {"before": {"eV_against_the_top_on_the_structures_mesh": -0.89, "parting_H1–H2_Å": 0.75, "forming_H2–I3_Å": 4.06, "bonded": "I to 2 Si and 1 Zr"}, "top": {"eV_against_the_top_on_the_structures_mesh": 0.0, "parting_H1–H2_Å": 0.99, "forming_H2–I3_Å": 1.95, "bonded": "H to 1 Si; I to 1 Zr"}, "after": {"eV_against_the_top_on_the_structures_mesh": -0.24, "parting_H1–H2_Å": 2.71, "forming_H2–I3_Å": 1.66, "bonded": "H to 1 Si and 1 Zr; I to 1 Zr"}}, "at_the_top": {"bonds_to_the_slab_Å": {"H1–Si(s)": [1.68], "I3–Zr(s)": [3.15]}, "own_bonds_Å": {"H1–H2": 0.99, "H2–I3": 1.95}, "bader_charge_e": -0.55, "bader_charges_e": {"H1": -0.39, "H2": 0.12, "I3": -0.28}, "work_function_eV": {"clean": 4.95, "with_it": 4.77}, "d_band_centre_of_the_bonded_atoms_when_clean_eV": 1.29, "largest_move_of_a_slab_atom_Å": 0.3, "wavenumbers_cm-1": "61i 37 75 227 322 615 787 1207 1492", "structure_Å": "H1 0.00 0.00 0.91; H2 0.20 -0.83 1.40; I3 0.55 -2.68 1.92; Si(s) 0.46 -0.22 -0.69; Zr(s) 1.04 -2.93 -1.18"}}, "run_times": ["a search for a fragment's poses with the learned potential PET-MAD (56 atoms): 111 s on 16 vCPUs (AMD EPYC).", "a search for a step's saddles with the learned potential PET-MAD (57 atoms): 1,161 s on 16 vCPUs (AMD EPYC).", "rev-vdW-DF2 search for a saddle and its ends in our DFT code, with the learned potential PET-MAD choosing the steps (57 atoms): 510 s on 16 vCPUs (AMD EPYC).", "rev-vdW-DF2 relaxation of a slab in our DFT code (54 atoms): 18 s on 16 vCPUs (AMD EPYC).", "rev-vdW-DF2 single point on a slab in our DFT code, with a search for lower electronic states, 3 runs (54 to 57 atoms): 10 to 330 s each on 16 vCPUs (AMD EPYC, Intel Xeon).", "r²SCAN+rVV10 single point on a slab in our DFT code, with a search for lower electronic states, 2 runs (54 to 57 atoms): 227 to 322 s each on 16 vCPUs (Intel Xeon).", "optB88-vdW single point on a slab in our DFT code, with a search for lower electronic states, 2 runs (54 to 57 atoms): 25 to 75 s each on 16 vCPUs (Intel Xeon).", "RPBE single point on a slab in our DFT code, with a search for lower electronic states, 2 runs (54 to 57 atoms): 26 to 42 s each on 16 vCPUs (Intel Xeon).", "searches for saddles and their ends with a learned potential, and not DFT (57 atoms): 22 s on one shared H100.", "rev-vdW-DF2 force constants of an adsorbate by finite differences in our DFT code (57 atoms): 358 s on 16 vCPUs (Intel Xeon)."]}